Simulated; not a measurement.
{"formula": "PH2F3", "space_group": "Cmc2_1", "property": "relaxed structure and formation energy", "method": {"name": "r²SCAN+rVV10", "program": "dft", "known_error": "On molecular and organic crystals with hydrogen in our tests, none with a Hubbard U, it put 14 formation energies 0.1 eV per atom below their measured enthalpies, and made volumes 5% too small, on average. Its competing phases and elements may have used any of our builds. Put on one zero, their energies agreed within 0.13 meV per atom in nine of ten, but about one magnetic run in fifty ended in another state."}, "notes": ["A learned potential took the relaxation's first steps, and DFT finished it. No distortion of lower symmetry was looked for, except any that an order of spins or orbitals brings, so the crystal may be unstable against one.", "The hull is built from a list of measured and predicted phases of these elements, in the same method. Most of those were relaxed by a learned potential and then loosely by DFT, which in a few left the potential's cell as it was.", "The formation energy leaves out zero-point energy, which matters with so much hydrogen.", "The cohesive energy is relative to free atoms, and not to free molecules.", "A label such as F1 counts that element's sites, in the structure's order.", "The formation energy is relative to black P (measured enthalpies usually start from red P or else from white P, which lies higher), H₂ molecules and F₂ molecules.", "In a crystal of molecules, the gap in r²SCAN+rVV10 was typically 35 to 45% narrower than by G₀W₀ in our tests."], "values": {"formation_energy_eV_per_atom": -1.723, "energy_above_hull_meV_per_atom": 62, "cohesive_energy_eV_per_atom": 3.54, "band_gap_eV": 7.27, "gap_is_direct": false, "least_direct_gap_eV": 7.3, "density_g_per_cm3": 2.3, "volume_Å3_per_atom": 10.83, "magnetic_order": "none", "dimensions_of_bonding": 0, "is_polar": true, "nearest_neighbours_Å": {"P–H": 1.38, "P–F": 1.56}, "neighbours": {"P": "2 H at 1.38 Å (127° apart) and 3 F (1 at 1.56, 1 at 1.64 and 1 at 1.65 Å)", "H": "1 P at 1.38 Å", "F1": "1 P at 1.65 Å", "F2": "1 P at 1.64 Å", "F3": "1 P at 1.56 Å"}, "lowest_mixture_of_other_formulas": [{"formula": "PHF4", "space_group": "P2_1/c", "share_of_atoms": 0.75, "formation_energy_eV_per_atom": -2.282, "structure_is_from": "the Materials Project"}, {"formula": "PH3", "space_group": "Pnma", "share_of_atoms": 0.167, "formation_energy_eV_per_atom": -0.027, "structure_is_from": "our own calculations"}, {"formula": "H2", "space_group": "I4/mmm", "share_of_atoms": 0.083, "formation_energy_eV_per_atom": -0.004, "structure_is_from": "the Materials Project"}], "energy_above_that_mixture_meV_per_atom": -7}, "structure": {"cell": {"a": 5.424, "b": 8.013, "c": 5.979}, "sites": [["P", "4a", 0, 0.1831, 0], ["H", "8b", 0.2282, 0.1078, 0.022], ["F", "4a", 0, 0.1381, 0.7305], ["F", "4a", 0, 0.2283, 0.2677], ["F", "4a", 0, 0.3731, 0.9409]], "relaxed_in": "r²SCAN+rVV10", "before_relaxation": {"source": "a calculated one from the Materials Project", "space_group": "Cmc2_1", "cell": {"a": 5.531, "b": 7.952, "c": 6.036}, "sites": [["P", "4a", 0, 0.1845, 0], ["H", "8b", 0.2238, 0.1098, 0.0197], ["F", "4a", 0, 0.1421, 0.7316], ["F", "4a", 0, 0.2264, 0.2669], ["F", "4a", 0, 0.3767, 0.9456]]}}, "notes_on_the_results": {"notes": ["The strongest bonds, judged by their lengths, form separate PH₂F₃ groups, and the shortest contact between those is H–F at 2.44 Å. Between atoms other than H it is F–F at 2.86 Å.", "The crystal lies 62 meV per atom above another structure of this formula, one built by analogy with a form of AsCl₂F₃, in space group P4/n, made of separate PF₆ and PH₄ groups. That structure has a formation energy of −1.785 eV per atom and 10.9 Å³ per atom, and is listed with 24 atoms in its primitive cell. On its own mesh of k-points, that structure's gap is 7.8 eV in r²SCAN+rVV10.", "No moments survive from a start with parallel spins.", "The band gap is indirect, from the zone-boundary point k = (0, 1, 0) to a point near k = (0, 0.75, 0). At their nearest, the two edges' k-points lie 0.20 Å⁻¹ apart. The least direct gap lies at a point near k = (0, 0.86, 0). Here k is in the reciprocal axes of the conventional cell."]}, "run_times": {"relaxation_and_ground_state": ["r²SCAN+rVV10 single point (12 atoms, 60 k-points, spin-polarised): 9 s on 4 vCPUs (AMD EPYC).", "r²SCAN+rVV10 relaxation (12 atoms, 60 k-points, 11 steps): 21 s on 4 vCPUs (AMD EPYC).", "r²SCAN+rVV10 relaxation (12 atoms, 320 k-points, 2 steps): 6 s on 16 vCPUs (AMD EPYC).", "r²SCAN+rVV10 single point with band energies (12 atoms, 72 k-points, bands at 93 k-points): 5 s on 16 vCPUs (AMD EPYC).", "r²SCAN+rVV10 single point with band energies (12 atoms, 72 k-points, bands at 23 k-points): 8 s on 4 vCPUs (AMD EPYC).", "Together these used 5.5 vCPU-minutes."]}}